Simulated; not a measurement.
{"formula": "UCuSb2", "space_group": "P2_1/m", "property": "relaxed structure and formation energy", "method": {"name": "r²SCAN", "program": "dft", "known_error": "On compounds of Pa to Cm in our tests, with or without rVV10, it missed over 50 measured formation enthalpies by 0.07 to 0.08 eV per atom and 147 volumes by 2.2% on average."}, "notes": ["A learned potential took the relaxation's first steps, and DFT finished it. No distortion of lower symmetry was looked for, except any that an order of spins or orbitals brings, so the crystal may be unstable against one.", "The values with spin–orbit coupling rest on a further run, with no atom moved and the spins started along c. All the others leave it out. With Pa to Cm we haven't tested the coupling's effect on the formation energy, which can differ much between functionals.", "The hull is built from a list of measured and predicted phases of these elements, in the same method. Most of those were relaxed by a learned potential and then loosely by DFT, which in a few left the potential's cell as it was.", "In our tests the cohesive energies of 22 transition metals missed by 0.4 eV per atom on average, and a compound carries its elements' errors in proportion.", "In our tests the cohesive energies of Th to Cm missed by up to 1 eV per atom.", "The states at the Fermi level are averaged over about 0.1 eV.", "A label such as Sb1 counts that element's sites, in the structure's order.", "The formation energy is relative to α-U, fcc Cu and rhombohedral Sb.", "A partly filled 5f shell has several states in r²SCAN, and a calculation can end in one that is up to 0.1 eV per atom above the lowest, with another gap and another ranking of the magnetic orders. In our tests, r²SCAN's volumes for metals with moments on uranium ran from 4% too small to 7% too large. An order of the 5f electrons can distort a crystal far more here than it really does: in our tests it strained a cubic one by 3.5%.", "The moments on uranium are the spins alone, without the orbital moment, which opposes the spin and is usually as large or larger. The real moments on uranium, and their order, may be quite different, and in many such metals they vanish.", "Uranium has no stable isotope, so this crystal is radioactive.", "DFT can miss strong correlation in the 5f bands of uranium, so the real states at the Fermi level may be quite different.", "r²SCAN can give a metal moments that are too large, or that the real one lacks, and can choose the wrong order."], "caution": "Some of these results are doubtful; see the notes after them.", "structure": {"cell": {"a": 4.372, "b": 4.303, "c": 9.94, "beta": 91.12}, "sites": [["U", "2e", 0.2384, 0.25, 0.2512], ["Cu", "2e", 0.7795, 0.25, 0.9988], ["Sb", "2e", 0.2685, 0.25, 0.8448], ["Sb", "2e", 0.7478, 0.25, 0.4991]], "relaxed_in": "r²SCAN", "before_relaxation": {"source": "a calculated one from the Materials Project", "left_out_as_compressed": true, "compared_with": "the relaxed cell, which is over 3% larger"}}, "values": {"formation_energy_eV_per_atom": -0.464, "energy_above_hull_meV_per_atom": 3, "cohesive_energy_eV_per_atom": 4.08, "band_gap_eV": 0.0, "states_at_fermi_level_per_eV_per_atom": 0.42, "unenhanced_sommerfeld_coefficient_mJ_per_K2_per_mol_of_atoms": 0.98, "density_g_per_cm3": 9.68, "volume_Å3_per_atom": 23.37, "magnetic_order": "ferromagnetic", "kind_of_order_is_decided_in_this_method": false, "net_moment_μB_per_formula_unit": 2.65, "formation_energy_with_spin_orbit_eV_per_atom": -0.45, "band_gap_with_spin_orbit_eV": 0.0, "states_at_fermi_level_with_spin_orbit_per_eV_per_atom": 0.39, "dimensions_of_bonding": 3, "is_polar": false, "nearest_neighbours_Å": {"Cu–Sb": 2.65, "Sb–Sb": 3.05, "U–Cu": 3.18}, "neighbours": {"U": "4 Cu (1 at 3.18, 2 at 3.29 and 1 at 3.48 Å) and 8 Sb at 3.20 to 3.30 Å [distorted cuboctahedron]", "Cu": "4 Sb (1 at 2.65, 2 at 2.66 and 1 at 2.68 Å), 4 Cu (2 at 2.89 and 2 at 3.26 Å) and 4 U (1 at 3.18, 2 at 3.29 and 1 at 3.48 Å)", "Sb1": "4 Cu (1 at 2.65, 2 at 2.66 and 1 at 2.68 Å) and 4 U (2 at 3.20 and 2 at 3.22 Å)", "Sb2": "4 Sb (2 at 3.05 and 2 at 3.08 Å) and 4 U (2 at 3.28, 1 at 3.29 and 1 at 3.30 Å)"}, "lowest_mixture_of_other_formulas": [{"formula": "U2CuSb4", "space_group": "P-4m2", "share_of_atoms": 0.875, "formation_energy_eV_per_atom": -0.534, "structure_is_from": "Alexandria"}, {"formula": "Cu", "share_of_atoms": 0.125}], "energy_above_that_mixture_meV_per_atom": 3}, "measured": ["The measured magnetic order is ferromagnetic, for the crystal whose published structure has space group P4/nmm (quoted by Torikachvili et al., arXiv:1105.4277, 2011).", "A real order can be non-collinear, or repeat over a longer distance than any of the few arrangements that are calculated."], "notes_on_the_results": {"notes": ["The crystal's relaxation began in space group P4/nmm with 8 atoms in the primitive cell, and didn't keep that symmetry.", "Another structure of this formula, one from the Materials Project in space group P2_1/m too but with its atoms arranged differently, lies 7 meV per atom above the crystal.", "The magnetic order is undecided, since an order that lay near or below parallel spins in rougher runs has no final run on this structure."]}, "run_times": {"relaxation_and_ground_state": ["r²SCAN single point, 5 runs (8 atoms): from 24 s (64 k-points, spin-polarised) to 2.1 min (486 k-points, spin-polarised) on 4 vCPUs (AMD EPYC), summing to 5.9 min.", "r²SCAN single point, 12 runs (spin-polarised): from 43 s (16 atoms, 128 k-points, light settings) to 11 min (16 atoms, 256 k-points) on 16 vCPUs (AMD EPYC), summing to 37 min.", "r²SCAN relaxation, 10 runs (spin-polarised): from 73 s (8 atoms, 216 k-points, 6 steps) to 25 min (16 atoms, 256 k-points, 6 steps) on 16 vCPUs (AMD EPYC), summing to 76 min.", "r²SCAN single point with band energies (8 atoms, 486 k-points, bands at 342 k-points, spin-polarised): 3.2 min on 16 vCPUs (AMD EPYC).", "r²SCAN single point with density of states (8 atoms, 120 k-points, 960-point k-mesh for the density of states, spin-polarised): 93 s on 16 vCPUs (AMD EPYC).", "r²SCAN+SOC single point with density of states (8 atoms, 120 k-points, 960-point k-mesh for the density of states): 5.3 min on 16 vCPUs (AMD EPYC).", "Together these used 33 vCPU-hours."]}}